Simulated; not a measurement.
{"formula": "LiBr·H2O", "space_group": "Pmma", "property": "effective masses", "method": {"name": "r²SCAN+rVV10 without spin–orbit coupling or phonons, as the bare bands' conductivity masses, averaged over each edge's carriers at 300 K", "program": "The DFT code and BoltzTraP2 26.3.1", "known_error": "In our tests against HSE06 with spin–orbit coupling, r²SCAN's mean masses were 8% off for the electrons of 12 semiconductors and 13% off for the holes of nine, which were mostly too light."}, "notes": ["The layers lie in the ab plane.", "A carrier's mass is the harmonic mean over directions.", "The distance to the next band is the least at one k-point, among the states within 0.1 eV of the edge.", "Coordinates of k are in the reciprocal axes of the conventional cell.", "The remaining notes are on the crystal's structure and ground state.", "The gap in r²SCAN+rVV10 is typically 20 to 30% too narrow, by our tests."], "structure": {"cell": {"a": 5.953, "b": 4.004, "c": 5.232}, "sites": [["Li", "2a", 0, 0, 0], ["O", "2e", 0.25, 0, 0.2588], ["H", "4k", 0.25, 0.1901, 0.3761], ["Br", "2f", 0.25, 0.5, 0.7588]], "relaxed_in": "r²SCAN+rVV10", "starting_structure": "a calculated one from the Alexandria database"}, "values": {"electron_mass_mₑ": 0.4, "electron_masses_by_direction_mₑ": {"along c": 0.33, "along a": 0.41, "along b": 0.5}, "electron_mass_within_layers_mₑ": 0.45, "electron_density_of_states_mass_mₑ": 0.4, "effective_density_of_conduction_states_at_300_K_per_cm3": 6.4e+18, "conduction_bottom_at": "Γ", "distance_to_the_next_conduction_band_eV": 0.6, "hole_mass_mₑ": 1.7, "hole_masses_by_direction_mₑ": {"along a": 1.1, "along c": 1.4, "along b": 8.6}, "hole_mass_within_layers_mₑ": 1.9, "hole_density_of_states_mass_mₑ": 3.5, "effective_density_of_valence_states_at_300_K_per_cm3": 1.6e+20, "valence_top_at": "zone-boundary point k = (0, 0.5, 0)", "distance_to_the_next_valence_band_eV": 0.0}, "ground_state": {"method": "r²SCAN+rVV10", "program": "dft", "energy_above_hull_meV_per_atom": 0, "magnetic_order": "none"}, "run_times": {"this_property": ["r²SCAN+rVV10 single point with band energies (10 atoms, 72 k-points, bands at 84 k-points): 7 s on 4 vCPUs (Intel Xeon).", "r²SCAN+rVV10 single point with band energies, 5 runs (10 atoms, 72 k-points): from 4 s to 7 s (both of those: bands at 320 k-points) on 16 vCPUs (Intel Xeon), summing to 27 s.", "BoltzTraP2, band interpolation and Boltzmann transport (10 atoms, 5 bands, 706 irreducible k-points): 38 s on 4 vCPUs (AMD EPYC).", "Together these used 10 vCPU-minutes."]}}